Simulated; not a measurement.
{"formula": "Hf3Au2Al4", "space_group": "C2/m", "property": "Bader charges", "method": {"name": "r²SCAN, with Bader's analysis of the density", "program": "our DFT code", "known_error": "In our tests on over 100 crystals, our DFT code's and VASP's mean charges of an element differed by 0.01 e in the median, and by about 0.3 e at most, in perchlorates, where our DFT code's match a calculation with all the electrons."}, "notes": ["Sites are numbered by element in the order of the structure's list, and are given only where an element's atoms differ by 0.05 e or more.", "A Bader charge is not an oxidation state: in a salt it's usually smaller, and in an alloy it also counts how the atoms share the space.", "Our own script averages the atoms' charges, and gives any maximum of the density on a bond between two like atoms of a non-metal or metalloid to those atoms.", "Electrons between the atoms, as in an electride, count as an atom's unless the density has a maximum there.", "The values leave out spin–orbit coupling."], "structure": {"cell": {"a": 9.888, "b": 4.431, "c": 8.32, "beta": 118.64}, "sites": [["Hf", "2a", 0, 0, 0], ["Hf", "4i", 0.3434, 0, 0.3229], ["Au", "4i", 0.3757, 0, 0.7127], ["Al", "4i", 0.0702, 0, 0.4012], ["Al", "4i", 0.2758, 0, 0.9414]], "relaxed_in": "r²SCAN", "starting_structure": "a calculated one from the Alexandria database"}, "values": {"mean_charges_e": {"Hf": 1.28, "Au": -2.71, "Al": 0.39}, "charges_of_unlike_sites_e": {"Hf1": 1.32, "Hf2": 1.26, "Al1": 0.75, "Al2": 0.03}, "mean_basin_volumes_Å3": {"Hf": 15.6, "Au": 28.8, "Al": 13.9}}, "ground_state": {"method": "r²SCAN", "program": "our DFT code", "energy_above_hull_meV_per_atom": 55, "magnetic_order": "none"}, "run_times": {"this_property": ["Our DFT code, r²SCAN single point with Bader charges (9 atoms, 576 k-points): 18 s on 16 vCPUs (AMD EPYC)."]}}